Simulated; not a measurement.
{"guest": "Ru", "face": "Mo₃Si(110)", "about": "Ru in place of Mo, from the face inwards. That bears on whether it gathers at the face of a growing film of Mo3Si, or is buried in it. The face was cut from the crystal with a = 4.89 Å, with Si outermost.", "method": "Plane-wave PAW DFT in VASP 6.6.1, with its usual datasets at 450 eV. rev-vdW-DF2 made the structures, from the proposals of the learned potential PET-MAD. RPBE, BEEF-vdW and r²SCAN+rVV10 are single points on those, with all lengths scaled to each one's own lattice. The face is an ideal one, in a small cell with no other defect, and energies are electronic unless they say otherwise. The slab is Mo36Si16, 10.1 Å thick with its lowest 16 atoms held, in a cell of 0.68 nm² by 23.9 Å. Its k-mesh is 3×3 for structures and 4×4 shifted for energies, which are extrapolated from a Gaussian smearing of 0.2 eV, and have a dipole correction. The slab's runs have no spin, and each state was tested for a magnet from one start in rev-vdW-DF2. Against rev-vdW-DF2's, lengths are +0.8% in RPBE, +0.4% in BEEF-vdW, -0.2% in r²SCAN+rVV10. The guest is counted from solid Ru, and the atom that it replaces from solid Mo, which needn't be in equilibrium with this compound.", "search": "One Mo atom was replaced in each of 4 of its planes. At each site, PET-MAD relaxed 32 starts up to 1.5 Å off the site, and DFT the lowest one or two that stayed within 2.4 Å of it and left the other atoms on theirs. Any structure in which whole planes of the film had slid was set aside, even if lower, since these values are for the unfaulted film. The guest may be lower between the atoms, on top of the face, or where a neighbour has filled the site, none of which is sought here, and nor is any barrier.", "known_errors": ["Our check against measurements, mostly quoted ones, had only lone atoms in pure metals, with no halogen and only two on a lattice site. It added the interstitials' zero-point energies. For the deepest H's energy against the enthalpy of solution in the bulk, in 14 cases (H), rev-vdW-DF2 was off by a mean 0.11 eV (24% of their mean size), and by 21% in the changes between them, which met our mark. The first figure is 42% in RPBE, 52% in BEEF-vdW and 23% in r²SCAN+rVV10. For the face's state against the deepest, beside the enthalpy of segregation, in 15 cases (C, S, Si and H), rev-vdW-DF2 was off by a mean 0.29 eV (23% of their mean size), and by 56% in the changes between them, which missed our mark. The first figure is 25% in RPBE, 25% in BEEF-vdW and 30% in r²SCAN+rVV10. Those on a lattice site were off by 0.70 eV (50%) and 0.75 eV (79%), against measurements that we had marked beforehand as weak.", "In random samples, the differences between a case's states and tops moved by a mean 0.01 eV (1% of their mean size) and at most 0.10 eV, in 174 cases, with two more k-points each way in rev-vdW-DF2. Lone atoms' formation energies then moved by a mean 0.01 eV (1% of their mean size) and at most 0.14 eV, in 171 cases. The Bader charges' grid wasn't tested.", "Our DFT code, a second code with its own datasets, differed on the energies between states and tops by a mean 0.02 eV (1% of their mean size) and at most 0.14 eV, in 122 cases, and in r²SCAN+rVV10 by a mean 0.02 eV (1% of their mean size) and at most 0.15 eV, in 122 cases. It didn't repeat the formation energies.", "On lattice sites, a larger slab moved those differences in rev-vdW-DF2 by a mean 0.11 eV (13% of their mean size) and at most 0.53 eV, in 18 cases, and the formation energies by a mean 0.09 eV (5% of their mean size) and at most 0.59 eV, in 20 cases.", "Between the atoms, a larger slab moved those differences in rev-vdW-DF2 by a mean 0.08 eV (4% of their mean size) and at most 0.37 eV, in 9 cases, and the formation energies by a mean 0.05 eV (4% of their mean size) and at most 0.20 eV, in 9 cases.", "With three times the starts, on the same potential, 1 of 119 states and 1 of 15 tops were new or over 0.05 eV lower."], "sites": [{"site_under_the_outermost_atoms_Å": 0.6, "the_guest_lies": "in the site", "formation_energy_eV": {"rev-vdW-DF2": 0.13, "RPBE": 0.11, "BEEF-vdW": 0.08, "r²SCAN+rVV10": 0.17, "range": "0.09 eV, 73% of their mean size", "signs": "agree"}, "energy_over_that_at_4.1_Å_eV": {"rev-vdW-DF2": -0.34, "RPBE": -0.32, "BEEF-vdW": -0.35, "r²SCAN+rVV10": -0.3, "range": "0.05 eV, 15% of their mean size", "signs": "agree"}, "in_rev-vdW-DF2": {"move_off_the_site_Å": 0.17, "height_over_the_clean_face's_outermost_atoms_Å": -0.66, "nearest_neighbours_Å": {"Si": [2.54, 2.54, 2.64, 2.79], "Mo": [2.54, 2.84, 2.84, 3.0, 3.0]}, "bader_charge_e": -0.42, "largest_move_of_a_film_atom_Å": 0.06, "it_and_its_neighbours_Å": "Ru 0.00 0.00 -0.66; Si 1.83 1.64 -0.01; Si -0.93 -2.27 -0.01; Mo -1.52 1.07 -2.40; Si 0.53 -0.38 -3.22; Si -2.21 1.57 -0.02; Mo 2.67 -0.39 -1.53; Mo 1.26 -2.39 -1.53; Mo 1.14 2.18 -2.38; Mo -1.67 -1.80 -2.38"}}, {"site_under_the_outermost_atoms_Å": 1.5, "the_guest_lies": "in the site", "formation_energy_eV": {"rev-vdW-DF2": 0.32, "RPBE": 0.29, "BEEF-vdW": 0.27, "r²SCAN+rVV10": 0.33, "range": "0.06 eV, 20% of their mean size", "signs": "agree"}, "energy_over_that_at_4.1_Å_eV": {"rev-vdW-DF2": -0.16, "RPBE": -0.14, "BEEF-vdW": -0.16, "r²SCAN+rVV10": -0.15, "range": "0.02 eV, 13% of their mean size", "signs": "agree"}, "in_rev-vdW-DF2": {"move_off_the_site_Å": 0.08, "height_over_the_clean_face's_outermost_atoms_Å": -1.61, "nearest_neighbours_Å": {"Mo": [2.46, 2.46, 2.92, 2.92, 2.97, 2.97], "Si": [2.66, 2.66, 2.68, 2.68]}, "bader_charge_e": -0.57, "largest_move_of_a_film_atom_Å": 0.05, "it_and_its_neighbours_Å": "Ru 0.00 0.00 -1.61; Mo -1.44 -2.00 -1.54; Mo 1.44 2.00 -1.54; Si -2.11 0.00 -3.24; Si 2.11 0.00 -3.24; Si -0.77 2.01 -0.02; Si 0.77 -2.01 -0.02; Mo 0.01 -1.51 -4.11; Mo -0.01 1.51 -4.11; Mo -2.75 0.45 -0.58; Mo 2.75 -0.45 -0.58"}}, {"site_under_the_outermost_atoms_Å": 2.4, "the_guest_lies": "in the site", "formation_energy_eV": {"rev-vdW-DF2": 0.33, "RPBE": 0.29, "BEEF-vdW": 0.29, "r²SCAN+rVV10": 0.32, "range": "0.04 eV, 13% of their mean size", "signs": "agree"}, "energy_over_that_at_4.1_Å_eV": {"rev-vdW-DF2": -0.14, "RPBE": -0.14, "BEEF-vdW": -0.14, "r²SCAN+rVV10": -0.15, "range": "0.01 eV, 7% of their mean size", "signs": "agree"}, "in_rev-vdW-DF2": {"move_off_the_site_Å": 0.05, "height_over_the_clean_face's_outermost_atoms_Å": -2.42, "nearest_neighbours_Å": {"Si": [2.47, 2.57, 2.76, 2.76], "Mo": [2.51, 2.57, 2.87, 2.87, 2.95, 2.95]}, "bader_charge_e": -0.62, "largest_move_of_a_film_atom_Å": 0.12, "it_and_its_neighbours_Å": "Ru 0.00 0.00 -2.42; Si -0.68 0.48 -0.09; Mo -1.51 1.07 -4.11; Mo 1.46 -1.03 -0.57; Si 1.99 -1.41 -3.23; Si -2.21 -1.44 -3.24; Si 0.62 2.56 -3.24; Mo 2.65 1.11 -2.38; Mo -0.16 -2.87 -2.38; Mo 1.31 0.57 -4.99; Mo -0.10 -1.43 -4.99"}}, {"site_under_the_outermost_atoms_Å": 4.1, "the_guest_lies": "in the site", "formation_energy_eV": {"rev-vdW-DF2": 0.47, "RPBE": 0.43, "BEEF-vdW": 0.43, "r²SCAN+rVV10": 0.47, "range": "0.04 eV, 9% of their mean size", "signs": "agree"}, "in_rev-vdW-DF2": {"move_off_the_site_Å": 0.03, "height_over_the_clean_face's_outermost_atoms_Å": -4.11, "nearest_neighbours_Å": {"Mo": [2.45, 2.52, 2.98, 2.98, 2.98, 2.98, 2.98, 2.98], "Si": [2.71, 2.71, 2.74, 2.75]}, "bader_charge_e": -0.56, "largest_move_of_a_film_atom_Å": 0.02, "it_and_its_neighbours_Å": "Ru 0.00 0.00 -4.11; Mo -1.42 1.01 -5.83; Mo 1.49 -1.05 -2.37; Si 2.08 1.51 -3.25; Si -0.73 -2.47 -3.25; Si 0.69 -0.49 -6.72; Si -2.13 1.51 -3.23; Mo -0.02 1.51 -1.54; Mo -1.43 -0.48 -1.54; Mo 2.81 -0.49 -4.98; Mo 1.40 -2.49 -4.98; Mo 1.37 2.02 -5.82; Mo -1.45 -1.97 -5.82"}}], "run_times": ["rev-vdW-DF2 single points on a crystal at several volumes in VASP, 3 runs (1 to 8 atoms): 353 to 710 s each on 16 vCPUs (AMD EPYC).", "RPBE single points on a crystal at several volumes in VASP, 3 runs (1 to 8 atoms): 25 to 120 s each on 16 vCPUs (AMD EPYC).", "BEEF-vdW single points on a crystal at several volumes in VASP, 3 runs (1 to 8 atoms): 384 to 517 s each on 16 vCPUs (AMD EPYC, Intel Xeon).", "r²SCAN+rVV10 single points on a crystal at several volumes in VASP, 3 runs (1 to 8 atoms): 94 to 455 s each on 16 vCPUs (AMD EPYC).", "a search with the learned potential PET-MAD, 5 runs (52 atoms): 41 to 50 s each on 16 vCPUs (AMD EPYC).", "rev-vdW-DF2 relaxation of a slab in VASP, with the learned potential PET-MAD choosing the steps, 6 runs (52 atoms): 497 to 1,158 s each on 16 vCPUs (AMD EPYC, Intel Xeon).", "rev-vdW-DF2 single point on a slab in VASP, with Bader's charges by critic2, 5 runs (52 atoms): 435 to 837 s each on 16 vCPUs (AMD EPYC, Intel Xeon).", "RPBE, BEEF-vdW and r²SCAN+rVV10 single points on a slab in VASP, 5 runs (52 atoms): 2,387 to 3,881 s each on 16 vCPUs (AMD EPYC, Intel Xeon).", "rev-vdW-DF2 test for spin in VASP, 5 runs (52 atoms): 1,137 to 3,056 s each on 16 vCPUs (AMD EPYC, Intel Xeon)."]}